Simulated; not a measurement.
{"fragment": "CH2CCHC", "formula": "C4H3", "face": "θ-CuAl₂(001)", "about": "Part of a network of reactions for the thermal atomic layer deposition of CuAl2 on itself. The slab was cut from the crystal at rev-vdW-DF2's lattice (a = 6.044, c = 4.870 Å), and is 7.1 Å thick, with its lowest 55% of atoms held and Al outermost. In rev-vdW-DF2 it had the lowest surface energy of 29 endings of 9 low-index faces that aren't polar, each in its smallest cell, at chemical potentials midway between those of the film's equilibria with its two neighbouring solids. In rev-vdW-DF2's tests of this slab with Cl, CO and an adatom, a finer k-mesh than the energies' moved an energy of adsorption by up to 0.07 eV (5.8%), a wider cell (where the site was the same) by 0.02 eV (1.8%), and more held layers by 0.10 eV (8.0%), where the percentages are of those energies' mean size. The film is taken to be this form of the crystal, though it may grow in another, or be amorphous.", "method": "Plane-wave PAW DFT. rev-vdW-DF2 made the structures and vibrations, from starts that learned potentials proposed, and r²SCAN+rVV10, optB88-vdW and RPBE are single points on those structures. optB88-vdW is close kin to rev-vdW-DF2, so their agreement shows little, and RPBE has no dispersion, so it binds large fragments too weakly. A star marks what is adsorbed. Each fragment is alone in its cell on a clean face, where a film that grows is crowded and rough. Energies are electronic, with no zero-point energy unless they say so. The slab is Al64Cu24, with its lowest 48 atoms held, in a cell of 1.46 nm² by 25 Å, with a dipole correction. Its k-mesh is 3×3 for structures and 3×3 for energies, which are extrapolated from a Gaussian smearing of 0.2 eV. Each energy had a search for lower electronic states. rev-vdW-DF2's also tested for a magnet, and the other methods have spin only where it found one. Free molecules and solids were relaxed in rev-vdW-DF2 too, in cells and meshes of their own, and each method has one cutoff for them and the slab. Atoms count as bonded within 1.22 times the sum of their covalent radii plus 0.1 Å, and hollows of different stacking aren't told apart. Wavenumbers are with the slab held still, so by the reduced mass the stretch of a bond to one of its atoms is too low, by up to about half where that atom is much the lighter.", "search": "The learned potential PET-MAD relaxed 112 starts, which were made by docking it at random sites. It then tried 64 changes to the lowest. Another learned potential relaxed 144 more starts. DFT relaxed 4 of the proposed structures.", "known_errors": ["Against 9 binding energies of H, O and small molecules on Ru, Rh and Ir, derived from measurements, the mean absolute error was 0.33 eV (29% of the mean size) in rev-vdW-DF2, 0.49 (43%) in r²SCAN+rVV10, 0.33 (29%) in optB88-vdW and 0.29 (25%) in RPBE. In rev-vdW-DF2, all of them were too strong. RPBE's error is mostly that of NH₃ and two alkanes, which it binds too weakly or not at all. In rev-vdW-DF2, 7 differences between them of over 0.2 eV (0.61 on average) were 25% off, and 100% had the right sign. So rev-vdW-DF2 missed our pass mark (0.2 eV and 25%, with differences under 50% off and 85% right in sign). Trends between faces are barely tested. No measured case had a halogen, a precursor or a large ligand, or was on Mo or a compound.", "A random 75 early fragments were searched again, about three times as hard and from another seed. In rev-vdW-DF2 that found a state over 0.1 eV lower (3% of a mean formation energy) in 6 of them, by at most 0.8 eV. The larger ones among them had had about 50 to 65 starts on PET-MAD, where later ones have 112."], "first_starts_that_became_something_else_on_PET-MAD": {"cyclo[C(CH2)CCH]*": 9}, "formation_energy_eV": {"reaction": "4 CH4(g) → CH2CCHC* + 6.5 H2(g)", "rev-vdW-DF2": 4.85, "r²SCAN+rVV10": 5.37, "optB88-vdW": 4.72, "RPBE": 5.97, "range": "1.25 eV, 24% of their mean size (0.65 eV without RPBE)", "signs": "agree"}, "in_rev-vdW-DF2": {"bonded": "C to 3 Al and 1 Cu; C to 1 Al (×2); C to 2 Al", "bonds_to_the_slab_Å": {"C1–Al(s)": [1.98, 2.08, 2.42], "C1–Cu(s)": [2.04], "C2–Al(s)": [2.22], "C4–Al(s)": [1.99, 2.49], "C5–Al(s)": [2.06]}, "own_bonds_Å": {"C1–C2": 1.49, "C2–H3": 1.1, "C2–C4": 1.4, "C4–C5": 1.48, "C5–H6": 1.1, "C5–H7": 1.1}, "bader_charge_e": -3.16, "bader_charges_e": {"C1": -1.56, "C2": -0.29, "H3": 0.03, "C4": -0.77, "C5": -0.59, "H6": 0.01, "H7": 0.0}, "work_function_eV": {"clean": 4.06, "with_it": 3.97}, "d_band_centre_of_the_bonded_atoms_when_clean_eV": -3.8, "largest_move_of_a_slab_atom_Å": 0.8, "poses_and_their_eV_above_it_on_the_structures_mesh": [["C to 3 Al and 1 Cu; C to 1 Al (×2); C to 2 Al", 0.0], ["C to 3 Al; C to 1 Al", 0.08]], "structure_Å": "C1 0.00 0.00 0.88; C2 -0.35 -1.16 1.75; H3 -0.84 -0.95 2.71; C4 -0.03 -2.48 1.42; C5 -0.51 -3.72 2.08; H6 0.33 -4.37 2.40; H7 -1.20 -3.57 2.92; Cu(s) 0.15 -0.39 -1.12; Al(s) -1.83 -1.38 0.10; Al(s) -0.93 1.66 0.32; Al(s) 1.91 0.66 0.36; Al(s) 1.11 -2.55 -0.21; Al(s) -1.27 -4.71 0.45"}, "notes_on_the_results": {"doubts": ["It moves an atom of the slab by 0.8 Å, so it doesn't simply lie on the face as that was cut."]}, "run_times": ["a search for a fragment's poses with the learned potential PET-MAD (95 atoms): 710 s on 16 vCPUs (AMD EPYC).", "relaxations with a learned potential, and not DFT (95 atoms): 13 s on one shared H100.", "rev-vdW-DF2 relaxation of a slab, 5 runs (88 to 95 atoms): 45 to 351 s each on 16 vCPUs (AMD EPYC).", "rev-vdW-DF2 single point on a slab, with a search for lower electronic states, 4 runs (88 to 95 atoms): 29 to 383 s each on 16 vCPUs (AMD EPYC).", "r²SCAN+rVV10 single point on a slab, with a search for lower electronic states, 2 runs (88 to 95 atoms): 112 to 232 s each on 16 vCPUs (AMD EPYC).", "optB88-vdW single point on a slab, with a search for lower electronic states, 2 runs (88 to 95 atoms): 32 to 72 s each on 16 vCPUs (AMD EPYC).", "RPBE single point on a slab, with a search for lower electronic states, 2 runs (88 to 95 atoms): 34 to 52 s each on 16 vCPUs (AMD EPYC).", "rev-vdW-DF2 force constants of an adsorbate by finite differences in the DFT code, 2 runs (95 atoms): 543 to 728 s each on 16 vCPUs (AMD EPYC)."]}